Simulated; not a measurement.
{"step": "Si3H8* → SiH3SiH2* + SiH3*", "covered_by": "I*, 8 in the cell, or 5.2 a nm²", "face": "NbSi₂(10-12)", "about": "Part of a network of reactions for the thermal atomic layer deposition of NbSi2 on itself. The slab was cut from the crystal at rev-vdW-DF2's lattice (a = 4.810, c = 6.607 Å), and is 7.6 Å thick, with its lowest 52% of atoms held and Si outermost. In rev-vdW-DF2 it had the lowest surface energy, by only 1 to 3%, of 24 endings of 6 low-index faces that aren't polar, each in its smallest cell, at chemical potentials midway between those of the film's equilibria with its two neighbouring solids. In rev-vdW-DF2's tests of this slab with Cl, CO and an adatom, a finer k-mesh than the energies' moved an energy of adsorption by up to 0.006 eV (0.5%), a wider cell (where the site was the same) by 0.01 eV (1.0%), and more held layers by 0.03 eV (2.5%), where the percentages are of those energies' mean size.", "method": "Plane-wave PAW DFT in our DFT code. rev-vdW-DF2 made the structures and vibrations, from starts that learned potentials proposed, and r²SCAN+rVV10, optB88-vdW and RPBE are single points on those structures. optB88-vdW is close kin to rev-vdW-DF2, so their agreement shows little. RPBE has no dispersion, so it binds large fragments too weakly, to the slab and to each other. A star marks what is adsorbed. Energies are electronic, with no zero-point energy unless they say so. PET-MAD ran with D3 dispersion. The slab is Nb27Si60, with its lowest 45 atoms held, in a cell of 1.53 nm² by 27.5 Å, with a dipole correction. Its k-mesh is 2×2 shifted for structures and 3×3 shifted for energies, which are extrapolated from a Gaussian smearing of 0.2 eV. Each energy had a search for lower electronic states. rev-vdW-DF2's also tested for a magnet, and the other methods have spin only where it found one. In a bond or a structure the slab's atoms are marked (s) and the layer's (l), and z is from the slab's highest atom under the layer alone. Atoms count as bonded within 1.22 times the sum of their covalent radii plus 0.1 Å, and hollows of different stacking aren't told apart. Wavenumbers are with the slab held still, so by the reduced mass the stretch of a bond to one of its atoms is too low, by up to about half where that atom is much the lighter. The layer is held still too, so the stretch of a heavy atom's bond to one of its light atoms can be several times too low. The layer's copies are spectators, and whatever the equation names is added to them. Every structure has that same count, which stay whole on the slab but are arranged anew, and its energy is taken against the layer alone, as its own search arranged it, which needn't be the lowest way. What is added can squeeze the spectators into the rest of a small cell, which can cost more than on a wide face at this coverage. Only a metal atom that is added, bare or in a complex, may bond to spectators, and not if one of its ligands is their like. Any other bond to one counts as another species, and so as another step. Whether such a layer would form, or last at a process's temperature, isn't tested here. Each reactant and product is at its lowest found, in a cell of its own with the whole layer. But Si3H8* was sought by landing the free molecule, so a lower form may lie behind a barrier. A path may pass through such a form, and the values still count from the given one.", "the_layer_alone_in_rev-vdW-DF2": {"copies_by_their_bonds": {"I to 1 Nb and 1 Si": 6, "I to 1 Si": 2}}, "search": "The learned potential PET-MAD began 18 scans and 40 guesses with the bonds half made, tried tops in 64 further arrangements of the spectators, and refined the lowest. DFT tried 2 of its lowest paths, and a lower one may exist. Moves between sites, of the spectators too, are taken to be faster than the step.", "known_errors": ["Against 15 barriers of small molecules on Ru, Rh, Ir and NiAl, derived from measurements (three are those of functionals that match molecular beams, one of them RPBE), the mean absolute error was 0.41 eV (46% of the mean size) in rev-vdW-DF2, 0.50 (55%) in r²SCAN+rVV10, 0.35 (39%) in optB88-vdW and 0.16 (18%) in RPBE. On average rev-vdW-DF2 put the 7 from the gas 0.56 eV (77%) too low, the 5 splittings on the surface 0.29 eV (31%) too low and the 3 recombinations 0.28 eV (22%) too high. In rev-vdW-DF2, 29 differences between them of over 0.2 eV (0.87 on average) were 58% off, and 86% had the right sign. So rev-vdW-DF2 missed our pass mark (0.2 eV and 25%, with differences under 50% off and 85% right in sign). RPBE met it. Trends between faces are barely tested. No measured case had a halogen, a precursor or a large ligand, or was on Mo or a silicide.", "That check is of clean faces. Among spectators only two values were checked, water's binding among O on Ru and CO's barrier to burning among O on Rh (with 0.44 of a layer, against the measured 0.5), and the mean absolute error was 0.18 eV (20% of the mean size) in rev-vdW-DF2, 0.33 (37%) in r²SCAN+rVV10, 0.18 (21%) in optB88-vdW and 0.27 (30%) in RPBE. These are too few for a pass.", "A lower arrangement may exist. A fragment that is no step's reactant has seldom had such a start.", "Of 161 random states and tops on covered faces, a search twice as long from another seed found one lower by over 0.1 eV for 29 (18%), by 1.12 eV at most, and only a higher one for 25. It found one for 1 of the 2 that had none.", "In 14 random cases with no spin in the narrower cells, VASP's r²SCAN+rVV10 gave the saddles' heights over their two ends within 0.008 eV of this program's on average (1.0% of their mean size), and 0.04 eV at worst."], "outcome": "The top is a saddle that was converged on DFT's forces, with a negative curvature along its mode. DFT relaxations from its two sides gave the structures before and after it. Those could stop at 0.05 eV/Å, so either may be a shelf and no true minimum. It's the highest point of a path of several stages, not all of which DFT followed. The reactants are still whole on both sides of this saddle, so it only changes how they're bound. ", "top_above_the_reactants_eV": {"covered": {"rev-vdW-DF2": 0.9, "r²SCAN+rVV10": 0.95, "optB88-vdW": 1.06, "RPBE": 1.3, "range": "0.40 eV, 38% of their mean size (0.16 eV without RPBE)"}, "clean": {"rev-vdW-DF2": 0.0, "r²SCAN+rVV10": 0.0, "optB88-vdW": 0.0, "RPBE": 0.0}}, "top_above_the_free_molecule_eV": {"covered": {"rev-vdW-DF2": 0.35, "r²SCAN+rVV10": 0.41, "optB88-vdW": 0.36, "RPBE": 1.87, "range": "1.52 eV, 203% of their mean size (0.06 eV without RPBE)", "signs": "agree"}, "clean": {"rev-vdW-DF2": -1.53, "r²SCAN+rVV10": -1.59, "optB88-vdW": -1.12, "RPBE": -0.15}}, "top_above_the_products_eV": {"covered": {"rev-vdW-DF2": 1.91, "r²SCAN+rVV10": 1.98, "optB88-vdW": 2.0, "RPBE": 2.08, "range": "0.17 eV, 9% of their mean size (0.09 eV without RPBE)"}, "clean": {"rev-vdW-DF2": 0.98, "r²SCAN+rVV10": 1.1, "optB88-vdW": 0.96, "RPBE": 0.94}}, "reaction_energy_eV": {"covered": {"rev-vdW-DF2": -1.01, "r²SCAN+rVV10": -1.03, "optB88-vdW": -0.94, "RPBE": -0.78, "range": "0.25 eV, 27% of their mean size (0.09 eV without RPBE)", "signs": "agree"}, "clean": {"rev-vdW-DF2": -0.98, "r²SCAN+rVV10": -1.1, "optB88-vdW": -0.96, "RPBE": -0.93}}, "rise_of_the_top_from_the_clean_face_eV": {"rev-vdW-DF2": 1.87, "r²SCAN+rVV10": 2.0, "optB88-vdW": 1.48, "RPBE": 2.03, "range": "0.55 eV, 30% of their mean size (0.52 eV without RPBE)", "signs": "agree"}, "rates": {"about": "By transition-state theory, at kT/h over the highest in free energy of the top and the two sides, with no tunnelling, diffusion or count of equivalent paths. Where two fragments meet, a constant is per site, and is to be multiplied by both coverages. The adsorbate's atoms vibrate harmonically on a rigid slab, with imaginary modes and those under 50 cm⁻¹ raised to that, which understates the entropy of what is loosely bound. They leave out the layer's own vibrations and the entropy of its arrangements.", "°C": [200, 300, 400], "forward": {"rev-vdW-DF2_zero_point_change_to_the_top_eV": -0.02, "rev-vdW-DF2_prefactor_over_the_top_at_300_°C_per_s": "3.9e+11", "log10_rate_constant_per_s": {"rev-vdW-DF2": [2.2, 3.8, 5.0], "r²SCAN+rVV10": [1.7, 3.4, 4.6], "optB88-vdW": [0.6, 2.5, 3.8], "RPBE": [-2.1, 0.3, 2.0], "range": [4.3, 3.5, 3.0], "range_without_RPBE": [1.6, 1.3, 1.2]}}, "backward": {"rev-vdW-DF2_zero_point_change_to_the_top_eV": -0.02, "rev-vdW-DF2_prefactor_over_the_top_at_300_°C_per_s": "5.3e+13", "log10_rate_constant_per_s": {"rev-vdW-DF2": [-6.5, -2.9, -0.3], "r²SCAN+rVV10": [-7.2, -3.4, -0.8], "optB88-vdW": [-7.4, -3.6, -1.0], "RPBE": [-8.3, -4.4, -1.6], "range": [1.8, 1.5, 1.3], "range_without_RPBE": [0.9, 0.7, 0.7]}}, "from_the_gas": {"about": "Of an ideal gas that is trapped at every collision, and then either leaves or takes this step, on 15 sites a nm². It assumes a free way to where the path begins, which may be a ready hole in the layer, so the real chance may be orders of magnitude lower.", "collisions_per_site_and_s_at_10_Pa": [8400.0, 7600.0, 7000.0], "log10_chance_per_collision_if_the_way_in_is_free": {"rev-vdW-DF2": [-9.2, -8.4, -7.8], "r²SCAN+rVV10": [-9.8, -8.9, -8.2], "optB88-vdW": [-9.3, -8.5, -7.9], "RPBE": [-25.4, -21.8, -19.2], "range": [16.2, 13.4, 11.4], "range_without_RPBE": [0.6, 0.5, 0.4]}}}, "in_rev-vdW-DF2": {"apart": {"Si3H8*": "it lies clear of the slab", "SiH3SiH2*": "Si to 1 Nb and 1 Si; H to 1 Nb", "SiH3*": "Si to 1 Nb and 1 Si; H to 1 Nb"}, "along_the_path": {"before": {"eV_against_the_top_on_the_structures_mesh": -0.89, "parting_Si5–Si8_Å": 2.35, "bonded": "it lies clear of the slab"}, "top": {"eV_against_the_top_on_the_structures_mesh": 0.0, "parting_Si5–Si8_Å": 2.71, "bonded": "Si to 1 Si (×2)"}, "after": {"eV_against_the_top_on_the_structures_mesh": -0.07, "parting_Si5–Si8_Å": 3.01, "bonded": "Si to 1 Si (×2)"}}, "at_the_top": {"bonds_to_the_slab_Å": {"Si5–Si(s)": [2.73], "Si8–Si(s)": [2.47]}, "own_bonds_Å": {"Si1–H2": 1.49, "Si1–H3": 1.49, "Si1–H4": 1.5, "Si1–Si5": 2.37, "Si5–H6": 1.5, "Si5–H7": 1.49, "Si5–Si8": 2.71, "Si8–H9": 1.5, "Si8–H10": 1.5, "Si8–H11": 1.49}, "bader_charge_e": 0.07, "bader_charges_e": {"Si1": 1.99, "Si5": 1.26, "Si8": 1.92}, "work_function_eV": {"the_layer_alone": 4.75, "with_it": 4.69}, "wavenumbers_cm-1": "77i 36 63 79 90 133 146 170 241 252 387 423 453 477 486 543 595 667 801 805 842 862 888 911 916 2012 2049 2102 2138 2142 2154 2158 2167", "to_the_nearest_spectators_Å": ["H7–I(l) 2.83", "H10–I(l) 2.97", "Si5–I(l) 3.51"], "structure_Å": "Si1 0.00 0.00 4.50; H2 -0.44 1.40 4.75; H3 1.29 -0.24 5.20; H4 -1.03 -0.94 5.04; Si5 0.24 -0.46 2.18; H6 -1.13 -0.55 1.58; H7 1.04 -1.71 2.07; Si8 2.22 1.40 2.18; H9 2.94 0.35 2.96; H10 3.28 2.28 1.56; H11 1.40 2.26 3.09; Si(s) 1.24 0.82 -0.01; I(l) 2.79 -3.83 1.39; I(l) 5.37 4.19 2.45; I(l) -1.47 -3.51 2.41"}}, "notes": ["Si3H8* is bound differently on the clean face (Si to 2 Nb and 1 Si (×2); H to 1 Nb (×4); Si to 1 Si), so the two faces' values are of unlike states.", "The clean face's top is no saddle.", "In RPBE the reactant lies above the free molecule at this structure, so barriers and rates from that state mean little there."], "doubts": ["Some of these results are doubtful; see the notes after them."], "notes_on_the_results": {"doubts": ["In rev-vdW-DF2 2 of 5 starts of Si3H8* didn't stay as they were. The lowest of those became SiH3SiH2SiH2* + H*, 0.10 eV below the given state, which may be short-lived.", "In rev-vdW-DF2 2 of 5 starts of Si3H8* on the clean face didn't stay as they were. The lowest of those became SiH3SiH2* + SiH2* + H*, 0.49 eV below the given state, which may be short-lived.", "On PET-MAD 33 of 112 starts of Si3H8* on the clean face broke up, so it may split as it lands. Its state is only the lowest that stayed whole.", "In rev-vdW-DF2 1 of 6 starts of SiH3SiH2* on the clean face didn't stay as they were. The lowest of those became SiH2SiH2* + H*, 0.20 eV above the given state, which may be short-lived.", "In rev-vdW-DF2 1 of 5 starts of SiH3* didn't stay as they were. The lowest of those became SiH2* + H*, 0.06 eV above the given state, which may be short-lived."]}, "run_times": ["a search for a fragment's layers with the learned potential PET-MAD (103 atoms): 1,825 s on 16 vCPUs (AMD EPYC).", "anneals by molecular dynamics, and relaxations with a learned potential, and not DFT (95 atoms): 102 s on one shared H100.", "relaxations with a learned potential, and not DFT (95 atoms): 1 s on one shared H100.", "rev-vdW-DF2 relaxation of a slab in our DFT code, 5 runs (95 atoms): 85 to 130 s each on 16 vCPUs (AMD EPYC).", "rev-vdW-DF2 single point on a slab in our DFT code, with a search for lower electronic states, 4 runs (95 to 106 atoms): 45 to 370 s each on 16 vCPUs (AMD EPYC, Intel Xeon).", "a search for a fragment's poses with the learned potential PET-MAD (98 atoms): 1,390 s on 16 vCPUs (AMD EPYC).", "a search for a step's saddles with the learned potential PET-MAD, 2 runs (98 to 106 atoms): 1,120 to 1,456 s each on 16 vCPUs (AMD EPYC, Intel Xeon).", "a search for a fragment's poses among spectators with the learned potential PET-MAD (106 atoms): 1,109 s on 16 vCPUs (AMD EPYC).", "rev-vdW-DF2 search for a saddle and its ends in our DFT code, with the learned potential PET-MAD choosing the steps (106 atoms): 3,922 s on 16 vCPUs (Intel Xeon).", "r²SCAN+rVV10 single point on a slab in our DFT code, with a search for lower electronic states, 2 runs (95 to 106 atoms): 211 to 269 s each on 16 vCPUs (AMD EPYC, Intel Xeon).", "optB88-vdW single point on a slab in our DFT code, with a search for lower electronic states, 2 runs (95 to 106 atoms): 55 to 77 s each on 16 vCPUs (AMD EPYC).", "RPBE single point on a slab in our DFT code, with a search for lower electronic states, 2 runs (95 to 106 atoms): 72 to 89 s each on 16 vCPUs (AMD EPYC, Intel Xeon).", "rev-vdW-DF2 force constants of an adsorbate by finite differences in our DFT code, 2 runs (106 atoms): 415 to 1,760 s each on 16 vCPUs (AMD EPYC, Intel Xeon)."]}